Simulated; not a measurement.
{"material": "amorphous SiO₂/largely crystalline HfO₂ with an oxide layer of 75% Ba and 25% V", "family": "dipole layers between amorphous silica and largely crystalline hafnia", "design": {"dopant": "V", "codopant": "Ba", "share": 75}, "added_cations_1e14_per_cm2": {"Ba": 5.44, "V": 1.81}, "method": "Learned potentials made this structure. NEP89 quenched the two films, and PET-MAD relaxed them, and then, with every mass set to 25 u, melted the middle of the stack at 5000 K, held it at 3200 K for 4.5 ps, cooled it to 1400 K in 9 ps and then to 100 K, and relaxed it. r²SCAN at 500 eV (PAW, Γ point, dipole correction) then relaxed it for up to 12 steps, towards 0.12 eV/Å. Atoms tagged 0 stayed where the potentials put them, and those tagged 2 moved as one body. The undoped stacks' and crystalline oxides' values were calculated beforehand in the DFT code, with the same PAW files. A threshold shift is the vacuum step of a blank, which is the same stack with a layer of HfO₂, less this stack's.", "check_against_measurements": "This method missed its check: for six elements, differences between mean shifts were 0.32 V off, where 0.25 was allowed and predicting no change gives 0.44. That supports a large change's direction, and not its size. The other quantities are unchecked. No measured shift was compared for Ba. No measured shift was compared for V.", "limits": "There is no silicon channel, gate metal or fixed charge, and the layer was put at the interface by hand. The potentials have no explicit long-range electrostatics. PET-MAD's energies favour large dipoles more than r²SCAN's do, so it probably exaggerates differences between layers. The slab's free faces can set its gap. The melt's height is fixed by an assumed volume for each oxide, which the added thickness mostly repeats.", "note": "This is one small glass. Its step scatters from glass to glass by 0.6 to 1.2 V, depending on the layer, so only the mean of many is a prediction. A state's shares are as the DFT code divides it among the atoms, and another division would give other shares.", "zero_of_the_shifts": "The blank only adds HfO₂ to HfO₂, which should shift nothing, yet its vacuum step lies 0.26 ± 0.05 V from that of the stack with no layer, for an unknown cause. So the zero of these shifts is unsure by about that much, and those from the blank were mostly more negative than the measured ones.", "threshold_shift_of_all_cells_V": {"mean": -1.229, "standard_error": 0.091, "cells": 128, "mean_from_the_stack_with_no_layer": -0.965}, "r2SCAN": {"vacuum_step_hafnia_less_silica_eV": 0.04, "slab_gap_eV": 2.231, "highest_filled_state_shares": {"O": 0.93, "Si": 0.0, "Hf": 0.04, "Ba": 0.03, "V": 0.0}, "lowest_empty_state_shares": {"O": 0.24, "Si": 0.0, "Hf": 0.02, "Ba": 0.01, "V": 0.73}, "threshold_shift_V": -1.306, "largest_force_left_eV_per_angstrom": 0.365, "dopants": {"Ba": {"effective_coordination_number": 5.09, "oxygen_bond_angstrom": 2.694, "share_of_its_oxygens_on_Si": 0.63, "share_of_its_oxygens_on_Hf": 0.3}, "V": {"effective_coordination_number": 3.91, "oxygen_bond_angstrom": 1.726, "share_of_its_oxygens_on_Si": 0.12, "share_of_its_oxygens_on_Hf": 0.62}}, "Si_O_Si_bridges": 44, "oxygens_on_one_Si": 8, "O_O_bonds": 0}, "structure_from_the_learned_potentials": {"cell_angstrom": [10.5, 10.5, 30.0], "elements": "O O Si O O O O O O Si Si O Si Si Si O O O Si O O O Si O O O Si Si O O Si O O O Si O Si O O Si O O O O O Si O Si O Si Si O O Si Si Si O O O O O Si O O O O Si Si O O O O Hf O O Hf Hf O O Hf O O O Hf O O O O O O O O O Hf O O O Hf Hf O O Hf O Hf O O Hf O Hf O Hf O O O Hf O Hf Hf O O O O O Hf Hf O Hf Hf Hf Hf O O O O O O Hf O O O O Hf O O O O O O Ba O Ba O Ba O O Ba V O V Ba Ba O O", "tags": "0111101110000010111110111110000101101110001000100110001101101110110101012112212111112221121122221122211112222121211112222211211211111122112222221111111111111111111", "positions_angstrom": [[4.499, 5.243, 8.209], [1.934, 2.67, 9.944], [6.343, 2.5, 10.714], [7.633, 10.189, 11.928], [5.695, 6.207, 10.298], [5.368, 9.921, 8.039], [5.753, 2.939, 12.143], [9.69, 0.409, 10.57], [9.005, 6.467, 11.281], [0.792, 3.009, 8.859], [7.914, 2.068, 6.585], [8.447, 5.785, 8.718], [2.76, 0.124, 5.845], [0.438, 2.083, 6.074], [9.088, 6.984, 9.702], [2.792, 8.955, 5.431], [0.77, 6.721, 12.565], [0.038, 7.273, 9.158], [9.682, 7.228, 12.61], [9.207, 7.07, 14.093], [2.473, 9.358, 12.374], [0.823, 3.657, 5.69], [5.604, 6.784, 11.815], [5.8, 1.143, 10.022], [9.825, 8.813, 12.081], [7.872, 2.266, 10.938], [2.625, 3.339, 11.288], [3.788, 9.513, 8.232], [1.086, 4.467, 8.14], [6.609, 2.054, 5.58], [2.963, 7.455, 6.262], [4.126, 7.517, 11.825], [4.731, 3.863, 5.955], [6.196, 3.713, 9.645], [5.058, 4.837, 9.682], [4.02, 1.155, 5.426], [1.254, 5.283, 13.156], [5.05, 9.961, 12.026], [6.594, 7.897, 12.403], [8.201, 5.135, 7.261], [9.337, 1.757, 5.832], [6.716, 5.608, 6.692], [0.045, 4.392, 13.863], [8.079, 3.522, 7.289], [2.84, 0.066, 7.464], [6.01, 0.874, 8.454], [8.351, 8.518, 9.866], [5.057, 2.26, 6.112], [9.622, 5.495, 6.491], [9.362, 3.298, 13.487], [9.401, 2.002, 10.783], [3.342, 8.028, 7.739], [1.396, 0.926, 5.384], [5.08, 5.308, 6.68], [3.761, 9.161, 11.508], [6.401, 4.07, 13.124], [7.493, 1.018, 7.776], [2.807, 2.364, 12.504], [1.655, 4.587, 11.734], [1.676, 6.366, 6.279], [3.832, 4.274, 10.577], [6.428, 9.514, 12.8], [9.877, 2.963, 9.592], [4.261, 6.503, 5.881], [3.524, 9.339, 9.866], [8.013, 4.11, 13.025], [0.707, 5.04, 6.628], [8.827, 9.56, 11.027], [0.707, 1.94, 7.656], [5.688, 5.504, 12.806], [5.08, 1.998, 7.725], [10.058, 2.527, 12.168], [9.043, 4.733, 23.077], [5.595, 10.232, 20.965], [7.204, 7.797, 18.872], [3.791, 2.146, 24.182], [7.291, 2.147, 24.184], [9.037, 2.291, 20.832], [5.54, 6.096, 24.557], [2.195, 8.954, 19.26], [0.93, 0.196, 18.681], [5.525, 7.526, 20.794], [3.878, 5.024, 19.011], [8.863, 8.939, 19.17], [0.287, 8.87, 22.801], [9.044, 3.291, 24.606], [3.791, 8.869, 22.798], [1.837, 4.249, 17.149], [7.161, 10.299, 18.863], [3.795, 6.147, 22.598], [9.117, 2.182, 14.57], [8.951, 7.532, 20.688], [7.285, 8.868, 22.799], [9.036, 9.982, 23.084], [7.289, 6.149, 22.598], [9.036, 0.847, 24.556], [1.952, 5.042, 20.805], [0.248, 6.488, 20.463], [5.539, 9.986, 23.087], [7.296, 3.619, 22.79], [2.04, 3.289, 24.6], [0.351, 1.279, 20.471], [7.413, 2.501, 18.864], [5.514, 3.728, 19.231], [3.88, 10.263, 18.998], [0.291, 6.15, 22.597], [5.544, 4.735, 23.075], [5.54, 0.85, 24.563], [0.288, 7.392, 24.187], [9.118, 10.266, 20.695], [3.79, 7.393, 24.187], [3.711, 2.537, 18.858], [9.035, 8.537, 24.611], [5.535, 4.985, 20.957], [8.989, 3.784, 19.404], [2.077, 7.529, 20.689], [7.239, 6.379, 20.487], [0.289, 2.146, 24.18], [2.039, 6.094, 24.553], [3.793, 3.618, 22.788], [2.039, 0.847, 24.554], [0.287, 0.898, 22.597], [1.017, 0.747, 15.868], [7.309, 1.156, 20.42], [7.286, 7.393, 24.188], [7.248, 5.0, 19.041], [2.065, 3.812, 19.037], [2.039, 9.981, 23.082], [5.521, 8.974, 19.388], [3.786, 6.355, 20.468], [3.866, 7.778, 18.871], [0.255, 8.093, 19.032], [2.045, 2.3, 20.723], [2.029, 10.233, 20.911], [3.797, 0.898, 22.599], [2.039, 8.536, 24.609], [3.751, 1.189, 20.437], [9.003, 5.016, 21.006], [7.287, 0.899, 22.6], [0.291, 3.619, 22.786], [5.536, 8.54, 24.616], [2.043, 4.733, 23.075], [9.04, 6.096, 24.555], [5.542, 3.293, 24.602], [9.454, 9.666, 17.138], [5.945, 3.666, 14.616], [2.381, 5.496, 14.271], [0.202, 2.718, 18.983], [3.794, 7.604, 14.947], [10.406, 5.307, 18.889], [3.178, 3.185, 15.51], [5.545, 2.241, 20.636], [0.88, 0.459, 13.219], [8.012, 4.709, 16.318], [1.772, 8.848, 16.937], [7.553, 0.95, 16.079], [6.369, 4.677, 16.09], [6.365, 9.835, 14.346], [0.643, 10.137, 17.046], [10.327, 5.973, 16.266], [2.105, 6.659, 9.98], [5.581, 6.144, 15.967], [5.544, 3.607, 17.142]]}, "structure_after_r2SCAN": {"cell_angstrom": [10.5, 10.5, 30.0], "elements": "O O Si O O O O O O Si Si O Si Si Si O O O Si O O O Si O O O Si Si O O Si O O O Si O Si O O Si O O O O O Si O Si O Si Si O O Si Si Si O O O O O Si O O O O Si Si O O O O Hf O O Hf Hf O O Hf O O O Hf O O O O O O O O O Hf O O O Hf Hf O O Hf O Hf O O Hf O Hf O Hf O O O Hf O Hf Hf O O O O O Hf Hf O Hf Hf Hf Hf O O O O O O Hf O O O O Hf O O O O O O Ba O Ba O Ba O O Ba V O V Ba Ba O O", "tags": "0111101110000010111110111110000101101110001000100110001101101110110101012112212111112221121122221122211112222121211112222211211211111122112222221111111111111111111", "positions_angstrom": [[4.499, 5.243, 8.209], [1.904, 2.638, 9.949], [6.356, 2.501, 10.729], [7.674, 10.123, 11.888], [5.682, 6.146, 10.345], [5.368, 9.921, 8.039], [5.788, 2.956, 12.158], [9.697, 0.393, 10.492], [9.185, 6.437, 11.185], [0.792, 3.009, 8.859], [7.914, 2.068, 6.585], [8.447, 5.785, 8.718], [2.76, 0.124, 5.845], [0.438, 2.083, 6.074], [9.162, 6.981, 9.623], [2.792, 8.955, 5.431], [0.872, 6.772, 12.575], [0.079, 7.274, 8.999], [9.765, 7.215, 12.537], [9.181, 7.021, 13.968], [2.472, 9.419, 12.291], [0.823, 3.657, 5.69], [5.583, 6.736, 11.859], [5.792, 1.159, 10.017], [9.889, 8.795, 11.993], [7.875, 2.194, 10.945], [2.629, 3.332, 11.259], [3.788, 9.513, 8.232], [1.086, 4.467, 8.14], [6.609, 2.054, 5.58], [2.963, 7.455, 6.262], [4.121, 7.496, 11.833], [4.731, 3.863, 5.955], [6.232, 3.695, 9.63], [5.076, 4.803, 9.673], [4.02, 1.155, 5.426], [1.323, 5.304, 13.098], [5.101, 9.921, 11.943], [6.622, 7.838, 12.353], [8.201, 5.135, 7.261], [9.337, 1.757, 5.832], [6.716, 5.608, 6.692], [0.079, 4.42, 13.711], [8.079, 3.522, 7.289], [2.84, 0.066, 7.464], [6.01, 0.874, 8.454], [8.4, 8.486, 9.81], [5.057, 2.26, 6.112], [9.622, 5.495, 6.491], [9.408, 3.331, 13.304], [9.397, 1.987, 10.693], [3.342, 8.028, 7.739], [1.396, 0.926, 5.384], [5.08, 5.308, 6.68], [3.785, 9.137, 11.499], [6.471, 4.063, 13.172], [7.493, 1.018, 7.776], [2.788, 2.378, 12.494], [1.708, 4.63, 11.661], [1.676, 6.366, 6.279], [3.85, 4.196, 10.526], [6.448, 9.444, 12.735], [9.829, 2.955, 9.494], [4.261, 6.503, 5.881], [3.537, 9.313, 9.849], [8.067, 4.179, 12.894], [0.707, 5.04, 6.628], [8.857, 9.533, 10.966], [0.707, 1.94, 7.656], [5.673, 5.474, 12.88], [5.08, 1.998, 7.725], [10.132, 2.573, 12.004], [8.412, 4.222, 22.653], [4.938, 9.741, 20.568], [6.578, 7.293, 18.508], [3.16, 1.635, 23.758], [6.66, 1.636, 23.76], [8.431, 1.788, 20.339], [4.909, 5.584, 24.133], [1.599, 8.443, 18.831], [0.203, -0.414, 18.266], [4.89, 7.027, 20.394], [3.213, 4.53, 18.588], [8.24, 8.415, 18.823], [-0.344, 8.358, 22.377], [8.413, 2.78, 24.182], [3.16, 8.358, 22.374], [1.302, 3.712, 16.712], [6.575, 9.799, 18.525], [3.164, 5.636, 22.174], [9.195, 2.204, 14.363], [8.34, 6.994, 20.295], [6.654, 8.356, 22.375], [8.405, 9.47, 22.66], [6.658, 5.638, 22.174], [8.406, 0.336, 24.132], [1.384, 4.54, 20.449], [-0.321, 5.988, 20.094], [4.908, 9.474, 22.663], [6.664, 3.107, 22.366], [1.409, 2.777, 24.176], [-0.294, 0.747, 20.035], [6.723, 2.05, 18.495], [4.817, 3.192, 18.859], [3.263, 9.752, 18.565], [-0.34, 5.638, 22.173], [4.913, 4.224, 22.651], [4.909, 0.339, 24.139], [-0.343, 6.881, 23.763], [8.506, 9.748, 20.34], [3.158, 6.882, 23.763], [3.11, 2.025, 18.428], [8.404, 8.026, 24.187], [4.927, 4.474, 20.526], [8.406, 3.274, 18.837], [1.509, 7.034, 20.256], [6.609, 5.868, 20.071], [-0.342, 1.634, 23.756], [1.408, 5.582, 24.129], [3.162, 3.106, 22.364], [1.408, 0.335, 24.13], [-0.344, 0.387, 22.173], [0.045, 0.046, 15.509], [6.686, 0.684, 20.035], [6.655, 6.882, 23.764], [6.486, 4.59, 18.477], [1.382, 3.32, 18.61], [1.408, 9.469, 22.658], [4.926, 8.494, 19.011], [3.179, 5.839, 20.057], [3.301, 7.267, 18.362], [-0.348, 7.518, 18.636], [1.392, 1.79, 20.254], [1.408, 9.728, 20.472], [3.166, 0.387, 22.175], [1.408, 8.025, 24.185], [3.11, 0.676, 20.023], [8.301, 4.485, 20.496], [6.656, 0.388, 22.176], [-0.34, 3.107, 22.362], [4.905, 8.028, 24.192], [1.412, 4.221, 22.651], [8.409, 5.584, 24.131], [4.911, 2.782, 24.178], [8.761, 8.915, 16.8], [6.195, 3.551, 14.658], [2.458, 5.4, 14.213], [-0.44, 2.133, 18.471], [3.689, 7.238, 15.434], [10.034, 4.709, 18.586], [3.057, 2.992, 15.2], [4.892, 1.722, 20.27], [0.802, 0.427, 13.097], [8.043, 3.898, 16.665], [1.211, 8.253, 16.572], [7.593, 0.904, 15.806], [6.371, 4.347, 16.397], [6.367, 9.795, 14.266], [-0.088, 9.41, 16.672], [10.021, 5.695, 16.125], [2.123, 6.692, 9.955], [5.944, 5.893, 15.999], [5.027, 3.319, 16.801]]}, "run_times": ["melt and quench of 2 cells with the learned potential PET-MAD, 64 runs (163 atoms): 2,195 to 5,053 s each on 4 vCPUs (AMD EPYC, Intel Xeon).", "r²SCAN relaxation, 128 runs (163 atoms): 127 to 901 s each on 16 vCPUs (AMD EPYC, Intel Xeon).", "HSE06 single point, 4 runs (163 atoms): 440 to 866 s each on 16 vCPUs (AMD EPYC, Intel Xeon)."]}